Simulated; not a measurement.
{"formula": "ZnS2", "space_group": "Pa-3", "property": "relaxed structure and ground state", "method": {"name": "SCAN", "program": "VASP 6.6.1", "in_general": "The crystal is relaxed with density functional theory in VASP, a plane-wave PAW code, using SCAN, a meta-GGA functional, with spin. DFT starts from a learned potential's guess (PET-MAD or PET-OMat) where that lies near the starting structure, and from the starting structure too where the guess goes far. A few collinear magnetic orders are tried wherever a moment survives, and the relaxation keeps the starting symmetry unless such an order lowers it. All this is at 0 K, for perfectly ordered crystals, without zero-point energy, spin–orbit coupling, a Hubbard U or long-range dispersion forces. VASP gives the energies, forces and stresses, and our own optimiser moves the atoms and the cell, with the stress corrected for the finite cutoff."}, "structure": {"cell": {"a": 5.937}, "sites": [["Zn", "4a", 0, 0, 0], ["S", "8c", 0.3993, 0.3993, 0.3993]], "relaxed_in": "SCAN", "starting_structure": "a calculated one from the Materials Project", "before_relaxation": {"space_group": "Pa-3", "cell": {"a": 5.945}, "sites": [["Zn", "4a", 0, 0, 0], ["S", "8c", 0.3998, 0.3998, 0.3998]]}}, "values": {"volume_Å3_per_atom": 17.44, "density_g_per_cm3": 4.11, "formation_energy_eV_per_atom": -0.484, "band_gap_eV": 1.82, "least_direct_gap_eV": 2.03, "magnetic_order": "none"}, "notes_on_the_results": {"notes": ["Relaxed ZnS₂: space group Pa-3, 12 atoms in the primitive cell, 17.44 Å³ per atom, 4.11 g/cm³", "Neighbours: Zn has 6 S at 2.52 Å [ZnS₆ octahedron, angles 87 to 93°]. S has 1 S at 2.07 Å and 3 Zn at 2.52 Å.", "Formation energy: −0.484 eV per atom, from hcp Zn (space group P6_3/mmc) and orthorhombic S₈ (space group Fddd).", "Magnetism: no moments survive from a start with parallel spins.", "Band gap (SCAN): 1.82 eV, indirect, from Γ to a point near k = (0.23, 0.23, 0.23). The least direct gap is 2.03 eV, at Γ. Here k is in the reciprocal axes of the conventional cell."]}, "run_times": {"this_calculation": ["VASP, SCAN single point, 2 runs (12 atoms): 2.5 min (3×3×3 k-mesh, spin-polarised, light settings) and 2.9 min (5×5×5 k-mesh) on 4 vCPUs (AMD EPYC).", "The learned potential PET-OMat, finite-difference Hessian to precondition DFT's relaxation (12 atoms): 11 s on 4 vCPUs (AMD EPYC).", "VASP, SCAN relaxation (12 atoms, 3×3×3 k-mesh, 3 steps): 3.5 min on 16 vCPUs (AMD EPYC).", "VASP, SCAN single point with band energies (12 atoms, 54 k-points, bands at 41 k-points): 2.8 min on 16 vCPUs (Intel Xeon).", "Together these used 2.1 vCPU-hours."]}}